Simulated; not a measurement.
{"formula": "Au2O(TeO3)2", "space_group": "Pba2", "property": "band gap under pressure", "method": {"name": "r²SCAN+rVV10, from cells of slightly less and more volume with the shape and atoms relaxed, at 0 K", "program": "dft", "known_error": "In our tests of r²SCAN on nine mostly stiff crystals without moments, the gap's dE/d ln V was on average 1.0 eV from the measured one and its dE/dP 7 meV per GPa, though a soft crystal's error per GPa can be many times that."}, "notes": ["Its molecules, chains or layers are only weakly bound to one another, so the modulus, and any slope per GPa, is rough.", "The slopes leave out spin–orbit coupling, which can change them.", "The remaining notes are on the crystal's structure and ground state.", "In our tests on compounds of Rh, Ir, Pd, Pt or Au with oxygen or a halogen, the gap in r²SCAN+rVV10 was typically 30 to 50% narrower than HSE06's, which may itself be too wide."], "structure": {"cell": {"a": 6.848, "b": 11.926, "c": 3.97}, "sites": [["Au", "4c", 0.1883, 0.0665, 0], ["Te", "4c", 0.1251, 0.3266, 0.3091], ["O", "2a", 0, 0, 0.681], ["O", "4c", 0.0356, 0.2099, 0.0133], ["O", "4c", 0.1375, 0.6279, 0.3749], ["O", "4c", 0.1616, 0.4253, 0.9423]], "relaxed_in": "r²SCAN+rVV10", "starting_structure": "a guess, made by putting other elements into another crystal's structure, and relaxing or resizing it with learned potentials"}, "values": {"gap_slope_with_pressure_meV_per_GPa": -37.2, "gap_slope_with_log_volume_eV": 1.32, "least_direct_gap_slope_with_log_volume_eV": 1.37, "hydrostatic_bulk_modulus_GPa": 35.6}, "ground_state": {"method": "r²SCAN+rVV10", "program": "dft", "energy_above_hull_meV_per_atom": 117, "band_gap_eV": 1.51, "band_gap_with_spin_orbit_eV": 1.55, "magnetic_order": "none"}, "notes_on_the_results": {"notes": ["With 2% less and more volume (steps of 0.02 in ln V), and the shape and atoms relaxed, the pressure changes by +0.76 and −0.66 GPa, which is a bulk modulus of 35.6 GPa. Each 1% of volume changes a by 0.48%, b by −0.07% and c by 0.59%.", "The r²SCAN+rVV10 gap changes by −29 meV when squeezed and by +24 meV when stretched, so dE/d ln V is 1.32 eV and dE/dP is −37.2 meV per GPa.", "The least direct gap changes by −29 meV when squeezed and by +26 meV when stretched, so its dE/d ln V is 1.37 eV and its dE/dP is −38.4 meV per GPa."]}, "run_times": {"this_property": ["r²SCAN+rVV10 relaxation in a fixed cell, 6 runs (22 atoms, 112 k-points): from 13 s (1 step) to 68 s (5 steps) on 16 vCPUs, summing to 3.6 min.", "r²SCAN+rVV10 single point with band energies, 3 runs (22 atoms, 30 k-points, bands at 40 k-points): 9 to 21 s each on 16 vCPUs, summing to 50 s.", "Together these used 72 vCPU-minutes."]}}